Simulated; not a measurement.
{"formula": "TcH3C2O2Cl2", "space_group": "P-1", "property": "orbital make-up of the electronic states", "method": {"name": "r²SCAN+rVV10, with Löwdin's projections of the states", "program": "our DFT code", "known_error": "In our tests on 61 crystals, our DFT code and VASP agreed within 0.05 eV on a centre and 1 point on a share nine times in ten, but another choice of orbitals often changes a share by 10 to 60% of itself, and typically moves a centre by 0.1 eV, or by 0.3 for an early metal's d and 0.7 for a metal's p."}, "notes": ["Our DFT code projects the states on free atoms' orbitals, made orthogonal by Löwdin's method, and our own script averages over energy, so counts and shares are approximate.", "A shell's centre is the mean energy of the middle 80% of its filled states, over all its element's atoms, and its marks are the means around their 10% and 90% points. Its count includes its share of the bonds, so a formally empty shell has one too.", "What a shell has below the lowest energy that is counted, as in the 2s bands of N, O and F, is left out, so its count can be short.", "Energies are from the valence-band top, and states are counted down to −12 eV. A shell may have gaps between its marks, so its centre is a mean and needn't be a level. Weight in a distant band can pull a mark far out, and the centre too.", "The shares of the highest filled and the lowest empty state are means over any states that are degenerate with them. Those within 0.3 eV can differ, since a flatter band nearby can outweigh that state.", "The rest of the states lies in shells that aren't named, such as most elements' outer s, or in no orbital, as between the atoms. Most metals' empty p shells aren't projected on, so their neighbours' counts and shares take in part of that weight.", "The remaining notes are on the crystal's structure and ground state.", "Without a U, the gap in r²SCAN+rVV10 of a compound with moments on an open d shell can be several times too narrow.", "r²SCAN+rVV10 can choose the wrong magnetic order, or give one to a crystal that really has none."], "values": {"filled_shells": {"Tc 4d": {"electrons_per_atom": 5.3, "centre_eV": -3.02, "lower_mark_eV": -5.7, "upper_mark_eV": -0.5}, "H 1s": {"electrons_per_atom": 0.6, "centre_eV": -4.8, "lower_mark_eV": -8.1, "upper_mark_eV": -3.3}, "C 2p": {"electrons_per_atom": 2.4, "centre_eV": -5.19, "lower_mark_eV": -7.4, "upper_mark_eV": -3.1}, "O 2p": {"electrons_per_atom": 4.6, "centre_eV": -4.66, "lower_mark_eV": -8.6, "upper_mark_eV": -1.9}, "Cl 3p": {"electrons_per_atom": 5.4, "centre_eV": -2.26, "lower_mark_eV": -4.4, "upper_mark_eV": -0.8}}, "shares_within_0.3_eV_of_the_valence_band_top_percent": {"Tc 4d": 50, "Cl 3p": 41, "O 2p": 5, "C 2p": 3, "the rest": 1}, "shares_within_0.3_eV_of_the_conduction_band_bottom_percent": {"Tc 4d": 81, "Cl 3p": 9, "O 2p": 6, "C 2p": 2, "the rest": 2}, "shares_of_the_highest_filled_state_percent": {"Tc 4d": 47, "Cl 3p": 44, "O 2p": 6, "C 2p": 2, "the rest": 1}, "shares_of_the_lowest_empty_state_percent": {"Tc 4d": 75, "Cl 3p": 13, "O 2p": 7, "C 2p": 2, "the rest": 1}}, "structure": {"cell": {"a": 6.096, "b": 6.379, "c": 8.077, "alpha": 111.21, "beta": 97, "gamma": 108.58}, "sites": [["Tc", "2i", 0.1638, 0.0239, 0.4586], ["H", "2i", 0.2379, 0.7792, -0.031], ["H", "2i", 0.5219, 0.7583, 0.9555], ["H", "2i", 0.3416, 0.6225, 0.0777], ["C", "2i", 0.2158, 0.432, 0.7895], ["C", "2i", 0.3398, 0.6641, 0.9578], ["O", "2i", 0.0068, 0.6922, 0.2401], ["O", "2i", 0.3324, 0.3535, 0.6783], ["Cl", "2i", 0.135, 0.2025, 0.2613], ["Cl", "2i", 0.355, 0.8554, 0.6101]], "relaxed_in": "r²SCAN+rVV10", "starting_structure": "a measured one from the Crystallography Open Database"}, "ground_state": {"method": "r²SCAN+rVV10", "program": "our DFT code", "energy_above_hull_meV_per_atom": 75, "magnetic_order": "antiferromagnetic"}, "run_times": {"this_property": ["Our DFT code, r²SCAN+rVV10 single point with density of states (40 atoms, 48 k-points, 315-point k-mesh for the density of states, spin-polarised): 2.0 min on 16 vCPUs (AMD EPYC)."]}}